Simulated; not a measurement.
{"title": "Selective deposition: MoCl₅ [molybdenum pentachloride] on a layer of the inhibitor Si(nPr)Cl₃ [trichloro(propyl)silane] on bare W(110)", "layer": {"each_molecule_binds_by": "Si(nPr)Cl₃ → SiC₃H₇* + 3 Cl*", "molecules_in_the_full_cell": 2, "molecules_per_nm2": 1.3, "note": "The layer is taken as given here, whether or not it would form and last at a process's temperature."}, "notation": "A star marks what is bound to the surface, and an inhibitor's group is written as its formula in square brackets.", "series": [{"series": "Selective deposition: MoCl₅ [molybdenum pentachloride] on a layer of Si(nPr)Cl₃ [trichloro(propyl)silane] on each surface", "what_changes": "the surface"}, {"series": "Selective deposition: each precursor on a layer of Si(nPr)Cl₃ [trichloro(propyl)silane] on bare W(110)", "what_changes": "the precursor"}, {"series": "Selective deposition: MoCl₅ [molybdenum pentachloride] on a layer of each inhibitor on bare W(110)", "what_changes": "the inhibitor"}], "method": {"slab": "The slab was cut from the bulk crystal, with 4 atomic layers. The lowest 2 are held at the bulk's places. Its pattern was then repeated in a wider cell. Learned potentials proposed the layer's packing. For this record DFT relaxed all but the 42 held atoms of the slab's 112 (W₈₄Si₂C₆H₁₄Cl₆), in a periodic cell of 12.94 by 12.94 Å at 118° (1.48 nm²) that is 25 Å high. Those atoms and that height are the full layer's.", "dft": "Plane-wave PAW DFT, with a cutoff of 510 eV (around which the plane waves fade out), a 2×2 mesh of k-points shifted from Γ by 0.5 and 0.5 of a step, Gaussian smearing of 0.2 eV and a dipole correction. Each gas is one molecule in a box, at the same cutoff. Structures were converged on r²SCAN+rVV10's own forces, to 0.05 eV/Å, or at worst 0.1, unless a doubt says otherwise, by our optimiser, in which a learned potential only chooses the next point. Each energy is then a single point with a search for lower electronic states, magnetic ones included. The values in optB88-vdW and rev-vdW-DF2 are such single points on r²SCAN+rVV10's structures, and not those methods' own minima or saddles.", "search": "The structures were proposed by the potential PET-MAD (PET-MAD-S 1.6, learned from r²SCAN without spin), with D3(BJ) added. For binding, the whole precursor was dropped on the layer from up to 32 starts, and the lowest were briefly annealed with the layer. A reaction's own start counts as bound too, unless the potential's way in to it has a hump that would hinder it. A lower start behind such a hump is noted, or listed as a reaction if it binds by over 1.8 eV. Each search's energies count from the lowest, in DFT, of a few forms of the layer alone, among them any lower one that it had itself made. These reactions were searched, unless a note says otherwise: the sort that is fastest on the clean face and up to two others, at the roomiest places that the layer leaves, and the likeliest of a few sorts of attack on the inhibitor. For each, the precursor was lowered into the layer from up to 32 starts, held with its bonds half made, and annealed. The lowest structures were climbed to saddles, or scanned along those bonds. Where the top was low, the precursor was also drawn back out by stages, to look for a higher point on its way in. DFT then converged the best path's top and its products, but didn't follow the path between them. A saddle has a negative curvature in DFT along the reacting bonds, and may have soft unstable motions besides. Where none was reached, the top is a structure that springs held, without the springs' energy, which can lie above or below the true saddle. Where the way in has a top too, the values are for the one whose free energy at 500 K is estimated to be higher, and each rate takes whichever is higher by its own method and temperature. A second learned potential also annealed some of the best structures, and its structure is used where DFT found that clearly lower. A lower pose or path, or another reaction altogether, may exist.", "states": "All of these are r²SCAN+rVV10's, unless a key names another method. An atom's number is its place in the cell, and a bonded neighbour is any atom within about 1.3 times the sum of the covalent radii, which at a saddle can be a mere contact. Energies count from the surface before the step, with any arriving gas far away. Atoms' moments are Hirshfeld's. The dipole is the whole cell's, and is positive where its positive end is on top. The room above a site is the mean distance to the inhibitors' nearest heavy atom from points 1.5, 3 and 4.5 Å above it, each counted up to 6 Å. Positions are those of the precursor and the atoms that hold it, with the vacuum along +z.", "rates": "Rates are by transition-state theory, from each named method's energies on r²SCAN+rVV10's structures, with a value for each temperature. The spread is the range of the methods' logarithms. rev-vdW-DF2 and optB88-vdW are close kin, so their agreement shows little. Gases are ideal, with their translation, rigid rotation, symmetry number and spin. Vibrations from the clean face are r²SCAN+rVV10's harmonic ones for the same sort of state without the inhibitor, so they leave out any entropy that crowding takes. Estimated vibrations come from a rule of ours, which turns a gas's rigid motions into soft vibrations and is fitted to calculated ones, so their prefactors are only typical ones. On 919 calculated states, most of them outside that fit, it misses the free energy's thermal part by 12% on average (about 13-fold in a rate at 280 °C), and by far more with bulky ligands, so it's shifted to match a like calculated state where there is one. Every site is taken to cover 0.2 nm², to match the calculated one, to ignore its neighbours and to trap each molecule that strikes it while it's empty. Desorption follows from that by detailed balance. “At once” marks a constant over kT/h, about 10¹³ s⁻¹, where this theory fails and no spread is given. A reaction's rate is how fast an unreacted site is converted for good, if that were its only reaction. A product can fall back until its by-product leaves, or until a further step uses it up, which is assumed to take a second. Only the time that a site spends unreacted is counted, so a rate can exceed that step's. A reaction with no barrier, whose product lies below the bound molecule, is taken straight from the gas, with no wait as that molecule, so its rate is an upper limit. The rate includes the wait for a molecule, so it can't exceed the collisions, and methods that all reach that limit may still differ on the barrier. Tunnelling, other conformers and a weakly bound molecule's free gliding are left out, so the spread isn't the whole error. These are single steps on an ideal face, and not rates of growth."}, "known_errors": ["This method's transition states missed our check against measurements: r²SCAN+rVV10 put 18 of 19, mostly of small molecules on silicon and metals, lower against the gas than experiments do, and was off by 0.38 eV on average (76% of their mean size, or 3.7 decades in a rate at 250 °C), and rev-vdW-DF2 by 0.30 eV (59%). A second check judged r²SCAN+rVV10's mean errors by pass marks that we fixed beforehand. Its measurements are mostly of small molecules, and its desorptions mostly of weakly bound ones, near 200 K. The 55 free-energy barriers to desorption from metals were 22% off, mostly too high, which passes, but is no better than guessing one value for all (rev-vdW-DF2 was 30% off, mostly too low, and misses). Without Au and Ag r²SCAN+rVV10's error is 32%, which would miss. The 31 on bare oxides and graphite were 18% off, which passes (rev-vdW-DF2 was 29% off, and misses). The 20 prefactors of desorption were 1.5 decades off, mostly too high, which only just passes, but is no better than guessing one value for all. The 16 free-energy barriers to a first reaction on metals were 26% off, mostly too low, which misses (rev-vdW-DF2 was 26% off, mostly too low, and misses). The 14 free-energy barriers to a layer's decomposition on metals were 51% off, mostly too high, which misses, and is no better than guessing one value for all (rev-vdW-DF2 was 50% off, and misses). The worst was four times too high, in a perfect layer that left its fragments no free site, and 3 more layers gave no value. The 10 chances that a precursor reacts at a collision were 4.2 decades off, too high in 8, which misses, and is no better than guessing one value for all (rev-vdW-DF2 was 4.0 decades off, too high in 8, and misses). About half of those references are our estimates from the dose that saturates a face, whereas the calculation is for its best site. The 12 chances that H₂ or CH₄ reacts at a collision with a metal were 1.6 decades off, too high in 12, which passes (rev-vdW-DF2 was 1.0 decades off, too high in 10, and passes). The 43 full layers' densities were 27% off, which misses. On metals the outcome was right for 42 of 43 molecules that react on heating, and 18 of 27 that leave whole, which misses. Another 5 of its slowest cases hadn't ended. No rate was checked for a precursor of Mo, Ru or Hf, on a native oxide, or for any precursor on a layer.", "The layer is one packing in a small periodic cell, on an ideal slab, and a missing molecule repeats in every cell. A real layer has a range of gaps, and boundaries and dirt, and can spread aside to make room. A co-reactant can also change it, as by hydrolysing a silane's remaining ligands. So these numbers don't say whether a real film grows. No barrier in a layer has been checked against a measurement.", "Forty cases on layers were searched again, from another seed and with twice the effort. In r²SCAN+rVV10, 76 bound states moved by 0.06 eV on average (5% of the binding), and three were lower by 0.2 to 0.9 eV. 126 reactions' tops moved by 0.15 eV (13% of their mean distance from the gas's level): 12 were lower by 0.2 to 1.3 eV, and 14 higher by 0.2 to 1.0. So the fastest rate at 250 °C moved over a hundredfold on 17 of 75 faces. Both searches share their potentials and their rules for sites, and can miss the same path.", "Outside the rates, energies are electronic ones, extrapolated to no smearing, with no zero-point, thermal or entropy terms and no spin–orbit coupling. They hold for this slab and coverage, and the slab's size wasn't varied for this case.", "These are calculated steps on ideal slabs, and no forecast of whether or where a film grows, even where the methods agree. A rule that we built on such steps called 22 of 50 published cases of selective deposition rightly (44%), where always saying “no selectivity” gets 25."], "on_the_full_layer": {"the_layer_alone": {"room_above_the_roomiest_site_Å": 3.1, "work_function_eV": 4.07, "dipole_e_Å": 0.8}, "binding": {"doubts": ["Some of these results are doubtful; see the notes after them."], "value": {"quantity": "adsorption energy of the whole precursor, which is negative where it binds", "eV": {"r²SCAN+rVV10": -3.59, "optB88-vdW": -3.01, "rev-vdW-DF2": -2.87}, "agreement": "The slab's 3 methods with dispersion agree on the sign, and span 0.72 eV, or 20% of r²SCAN+rVV10's value."}, "held_by": "bonding of its Cl to the face's W", "shortest_distances_Å": {"its Cl to the face's W": 2.47}, "height_of_its_Mo_above_the_undisturbed_layer's_highest_heavy_atom_Å": -0.5, "bader_charge_of_the_bound_molecule_e": -1.37, "notes_on_the_results": {"doubts": ["The search moved inhibitors by up to 2.9 Å across the face, and the energies include that. No barrier to those moves was calculated, so the layer may block more than this shows."]}}, "reactions": [{"sort": "scission of its Mo–Cl bond", "equation": "MoCl₅ → MoCl₄* + Cl*, where the product has changes beyond this equation (1 more Cl parted from the Mo)"}, {"sort": "the reaction of a pose as DFT relaxed it", "equation": "MoCl₅ → its products* (Mo–Cl parted)", "outcome": "A pose that the learned potential had reached from the gas, with springs keeping the precursor whole, reacted as DFT relaxed it. No barrier before that pose was searched for.", "doubts": ["Some of these results are doubtful; see the notes after them."], "values": [{"quantity": "reaction energy with all the products on the surface, from the layer and the gas apart", "eV": {"r²SCAN+rVV10": -2.9, "optB88-vdW": -2.6, "rev-vdW-DF2": -2.41}, "agreement": "The slab's 3 methods with dispersion agree on the sign, and span 0.49 eV, or 17% of r²SCAN+rVV10's value."}], "states": [{"state": "the products on the surface", "energy_eV": -2.9, "height_of_its_Mo_above_the_undisturbed_layer's_highest_heavy_atom_Å": -0.1, "bonded_neighbours_Å": {"Mo113": "Cl117 2.26, Cl114 2.28, Cl116 2.32, Cl111 2.36, Cl115 2.55"}, "bader_charges_e": {"Mo113": 1.78}, "moments_muB": {"cell": 2.19, "Mo113": 1.79}, "work_function_eV": 5.04, "dipole_e_Å": 0.01}], "notes_on_the_results": {"doubts": ["The search moved inhibitors by up to 1.7 Å across the face, and the energies include that. No barrier to those moves was calculated, so the layer may block more than this shows."]}}], "not_searched": ["No further reaction was searched, since in the learned potential the precursor reacts freely with the face itself."], "note_on_the_rates": "The bound precursor hardly leaves at these temperatures, so its metal is taken up however slowly it then reacts.", "rates": {"celsius": [250, 400, 550], "gas_pressure_Pa": 10, "log10_collisions_with_a_site_per_second": [4.1, 4.1, 4.0], "the_whole_molecule": {"vibrations": "estimated", "entropy_of_adsorption_J_per_mol_K_at_400_C_and_1_bar": -207, "desorption": {"log10_prefactor_per_second_at_400_C": 18.7, "arrhenius_activation_energy_eV_at_400_C": {"r²SCAN+rVV10": 3.51, "rev-vdW-DF2": 2.79, "optB88-vdW": 2.93}, "log10_rate_constant_per_second": {"r²SCAN+rVV10": [-15.2, -7.6, -2.8], "rev-vdW-DF2": [-8.2, -2.2, 1.6], "optB88-vdW": [-9.6, -3.3, 0.7], "spread": [7.0, 5.4, 4.4]}}, "log10_share_of_sites_taken_if_it_did_not_react": {"r²SCAN+rVV10": [0.0, 0.0, 0.0], "rev-vdW-DF2": [0.0, 0.0, 0.0], "optB88-vdW": [0.0, 0.0, 0.0], "spread": [0.0, 0.0, 0.0]}}, "reactions": [{"equation": "MoCl₅ → MoCl₄* + Cl*, where the product has changes beyond this equation (1 more Cl parted from the Mo)"}, {"equation": "MoCl₅ → its products* (Mo–Cl parted)", "note": "No barrier was found on the path to its product. By r²SCAN+rVV10 at 250 °C its product mostly falls back, so its rate rests on the assumed further step, and would be higher if that is quicker.", "vibrations": "estimated", "log10_rate_per_site_per_second_if_it_were_the_only_reaction": {"r²SCAN+rVV10": [-6.3, -4.7, -3.6], "rev-vdW-DF2": [-4.0, -2.9, -2.2], "optB88-vdW": [-3.6, -2.6, -1.9], "spread": [2.7, 2.1, 1.7]}}]}}, "on_the_layer_with_one_molecule_missing": {"the_layer_alone": {"room_above_the_roomiest_site_Å": 4.6, "work_function_eV": 4.37, "dipole_e_Å": 0.55}, "binding": {"doubts": ["Some of these results are doubtful; see the notes after them."], "value": {"quantity": "adsorption energy of the whole precursor, which is negative where it binds", "eV": {"r²SCAN+rVV10": -6.73, "optB88-vdW": -6.07, "rev-vdW-DF2": -6.16}, "agreement": "The slab's 3 methods with dispersion agree on the sign, and span 0.66 eV, or 10% of r²SCAN+rVV10's value."}, "held_by": "bonding of its Mo to the face's W and bonding of its Cl to the face's W", "shortest_distances_Å": {"its Mo to the face's W": 2.73}, "height_of_its_Mo_above_the_undisturbed_layer's_highest_heavy_atom_Å": -2.1, "bader_charge_of_the_bound_molecule_e": -1.83, "notes_on_the_results": {"doubts": ["The search moved inhibitors by up to 1.6 Å across the face, and the energies include that. No barrier to those moves was calculated, so the layer may block more than this shows."]}}, "reactions": [{"sort": "scission of its Mo–Cl bond", "equation": "MoCl₅ → MoCl₄* + Cl*, where the product has changes beyond this equation (1 more Cl parted from the Mo)", "outcome": "DFT converged a saddle, which in the learned potential leads from the whole precursor to the products. That top lies below the bound precursor, so no barrier from there was found.", "doubts": ["Some of these results are doubtful; see the notes after them."], "values": [{"quantity": "energy of the saddle, from the layer and the gas apart", "eV": {"r²SCAN+rVV10": -6.92, "optB88-vdW": -6.32, "rev-vdW-DF2": -6.41}, "agreement": "The slab's 3 methods with dispersion agree on the sign, and span 0.60 eV, or 9% of r²SCAN+rVV10's value."}, {"quantity": "that top less the same reaction's on the clean face, each from its own reactants apart, in its own cell and at its own best site, which needn't be the same one", "eV": {"r²SCAN+rVV10": -0.16, "optB88-vdW": -0.33, "rev-vdW-DF2": -0.27}, "agreement": "The slab's 3 methods with dispersion agree on the sign, and span 0.17 eV, or 106% of r²SCAN+rVV10's value."}, {"quantity": "reaction energy with all the products on the surface, from the layer and the gas apart", "eV": {"r²SCAN+rVV10": -7.19, "optB88-vdW": -6.62, "rev-vdW-DF2": -6.75}, "agreement": "The slab's 3 methods with dispersion agree on the sign, and span 0.57 eV, or 8% of r²SCAN+rVV10's value."}], "notes": ["In rev-vdW-DF2 the atoms' moments differ much from r²SCAN+rVV10's in the reaction's top."], "states": [{"state": "the reaction's top", "energy_eV": -6.92, "lengths_Å": {"Mo99–Cl100": 2.77, "Mo99–W79": 2.81, "Cl100–W79": 2.46}, "height_of_its_Mo_above_the_undisturbed_layer's_highest_heavy_atom_Å": -2.1, "bonded_neighbours_Å": {"W79": "Cl100 2.46, 10 W at 2.64 to 3.19, Mo99 2.81", "Mo99": "Cl104 2.37, Cl103 2.47, Cl102 2.50, Cl101 2.54, Cl100 2.77, W80 2.73, W83 2.76, W79 2.81, W84 3.32", "Cl100": "W79 2.46, W70 2.84, W74 2.87, Mo99 2.77"}, "bader_charges_e": {"W79": 0.2, "Mo99": 1.11, "Cl100": -0.6}, "moments_muB": {"cell": 0.69, "W79": -0.04, "Mo99": 0.82, "Cl100": 0.0}, "work_function_eV": 4.96, "dipole_e_Å": 0.07}, {"state": "the products on the surface", "energy_eV": -7.19, "lengths_Å": {"Mo99–Cl100": 3.88, "Mo99–W79": 3.17, "Cl100–W79": 2.47}, "height_of_its_Mo_above_the_undisturbed_layer's_highest_heavy_atom_Å": -2.2, "bonded_neighbours_Å": {"W79": "Cl100 2.47, 10 W at 2.64 to 3.20, Mo99 3.17", "Mo99": "Cl104 2.35, Cl103 2.39, Cl102 2.58, W83 2.53, W80 2.58, W84 2.79, W79 3.17", "Cl100": "W79 2.47, W74 2.56, W70 2.60"}, "bader_charges_e": {"W79": 0.26, "Mo99": 0.84, "Cl100": -0.61}, "work_function_eV": 4.75, "dipole_e_Å": 0.24}], "notes_on_the_results": {"doubts": ["The search moved inhibitors by up to 1.8 Å across the face, and the energies include that. No barrier to those moves was calculated, so the layer may block more than this shows.", "Bonds that the equation doesn't show have changed in the products on the surface (Mo99–Cl101 parted), and its energy includes that."]}}, {"sort": "the reaction of a pose as DFT relaxed it", "equation": "MoCl₅ → its products* (Mo–Cl parted)", "outcome": "A pose that the learned potential had reached from the gas, with springs keeping the precursor whole, reacted as DFT relaxed it. No barrier before that pose was searched for.", "doubts": ["Some of these results are doubtful; see the notes after them."], "values": [{"quantity": "reaction energy with all the products on the surface, from the layer and the gas apart", "eV": {"r²SCAN+rVV10": -7.09, "optB88-vdW": -6.46, "rev-vdW-DF2": -6.53}, "agreement": "The slab's 3 methods with dispersion agree on the sign, and span 0.63 eV, or 9% of r²SCAN+rVV10's value."}], "states": [{"state": "the products on the surface", "energy_eV": -7.09, "height_of_its_Mo_above_the_undisturbed_layer's_highest_heavy_atom_Å": -2.0, "bonded_neighbours_Å": {"Mo99": "Cl104 2.34, Cl102 2.37, Cl103 2.46, Cl100 2.47, W80 2.62, W83 2.91, W84 3.09, W79 3.13"}, "bader_charges_e": {"Mo99": 1.15}, "moments_muB": {"cell": 0.9, "Mo99": 0.92}, "work_function_eV": 4.81, "dipole_e_Å": 0.19}], "positions_Å": {"the products on the surface": "W75 4.37 10.33 12.62; W76 4.26 13.16 12.63; W79 7.14 8.75 12.75; W80 6.96 11.52 12.70; W83 9.69 9.79 12.72; W84 9.46 12.53 12.80; Mo99 8.10 10.78 14.94; Cl100 6.83 8.67 15.18; Cl101 5.07 11.69 14.54; Cl102 10.00 9.38 15.12; Cl103 9.57 12.72 15.22; Cl104 7.26 11.38 17.05"}, "notes_on_the_results": {"doubts": ["The search moved inhibitors by up to 1.8 Å across the face, and the energies include that. No barrier to those moves was calculated, so the layer may block more than this shows."]}}], "not_searched": ["No further reaction was searched, since in the learned potential the precursor reacts freely with the face itself."], "note_on_the_rates": "The bound precursor hardly leaves at these temperatures, so its metal is taken up however slowly it then reacts.", "rates": {"celsius": [250, 400, 550], "gas_pressure_Pa": 10, "log10_collisions_with_a_site_per_second": [4.1, 4.1, 4.0], "the_whole_molecule": {"vibrations": "estimated", "entropy_of_adsorption_J_per_mol_K_at_400_C_and_1_bar": -207, "desorption": {"log10_prefactor_per_second_at_400_C": 18.7, "arrhenius_activation_energy_eV_at_400_C": {"r²SCAN+rVV10": 6.65, "rev-vdW-DF2": 6.08, "optB88-vdW": 5.99}, "log10_rate_constant_per_second": {"r²SCAN+rVV10": [-45.5, -31.1, -22.1], "rev-vdW-DF2": [-39.9, -26.8, -18.6], "optB88-vdW": [-39.0, -26.2, -18.0], "spread": [6.5, 4.9, 4.1]}}, "log10_share_of_sites_taken_if_it_did_not_react": {"r²SCAN+rVV10": [0.0, 0.0, 0.0], "rev-vdW-DF2": [0.0, 0.0, 0.0], "optB88-vdW": [0.0, 0.0, 0.0], "spread": [0.0, 0.0, 0.0]}}, "reactions": [{"equation": "MoCl₅ → MoCl₄* + Cl*, where the product has changes beyond this equation (1 more Cl parted from the Mo)", "note": "By r²SCAN+rVV10 at 550 °C its product mostly falls back, so its rate rests on the assumed further step, and would be higher if that is quicker, as when its parts move apart on the metal or one of them desorbs.", "vibrations": "from the clean face and estimated", "over_its_transition_state_from_the_bound_molecule": {"log10_rate_constant_per_second": {"r²SCAN+rVV10": ["at once", "at once", "at once"], "rev-vdW-DF2": ["at once", "at once", "at once"], "optB88-vdW": ["at once", "at once", "at once"]}}, "log10_rate_per_site_per_second_if_it_were_the_only_reaction": {"r²SCAN+rVV10": [4.1, 3.7, 3.3], "rev-vdW-DF2": [4.1, 4.0, 3.8], "optB88-vdW": [4.1, 4.0, 3.7], "spread": [0.0, 0.3, 0.5]}}, {"equation": "MoCl₅ → its products* (Mo–Cl parted)", "note": "No barrier was found on the path to its product, so its rate is an upper limit.", "vibrations": "estimated", "log10_chance_that_a_colliding_molecule_reacts_before_it_leaves": {"r²SCAN+rVV10": [0.0, 0.0, 0.0], "rev-vdW-DF2": [0.0, 0.0, 0.0], "optB88-vdW": [0.0, 0.0, 0.0], "spread": [0.0, 0.0, 0.0]}, "log10_rate_per_site_per_second_if_it_were_the_only_reaction": {"r²SCAN+rVV10": [4.1, 4.1, 4.0], "rev-vdW-DF2": [4.1, 4.1, 4.0], "optB88-vdW": [4.1, 4.1, 4.0], "spread": [0.0, 0.0, 0.0]}}]}}, "run_times": ["annealing of the layer with the learned potential PET-MAD and D3(BJ), 2 runs (98 to 112 atoms): 224 to 567 s each on 16 vCPUs (AMD EPYC).", "search for the precursor's poses on the layer with the learned potential PET-MAD and D3(BJ), 2 runs (104 to 118 atoms): 519 to 635 s each on 16 vCPUs (AMD EPYC).", "search for the precursor's reaction in the layer with the learned potential PET-MAD and D3(BJ), 2 runs (104 to 118 atoms): 1,650 to 2,047 s each on 16 vCPUs (AMD EPYC).", "r²SCAN+rVV10 relaxation of a molecule in the DFT code, with the learned potential PET-MAD choosing the steps (6 atoms): 102 s on 8 vCPUs (AMD EPYC).", "r²SCAN+rVV10 single point of a molecule in the DFT code, with a search for lower electronic states (6 atoms): 49 s on 8 vCPUs (AMD EPYC).", "r²SCAN+rVV10 relaxation, with the learned potential PET-MAD choosing the steps, 4 runs (118 atoms): 330 to 3,216 s each on 32 vCPUs (AMD EPYC, Intel Xeon).", "anneals by molecular dynamics, and relaxations with a learned potential, and not DFT, 4 runs (104 to 118 atoms): 89 to 138 s each on one shared H100.", "r²SCAN+rVV10 relaxation, with the learned potential PET-MAD choosing the steps, 8 runs (98 to 112 atoms): 57 to 3,377 s each on 16 vCPUs (AMD EPYC, Intel Xeon).", "r²SCAN+rVV10 single point, with a search for lower electronic states, 6 runs (98 to 112 atoms): 469 to 1,389 s each on 16 vCPUs (AMD EPYC, Intel Xeon).", "r²SCAN+rVV10 single point, with a search for lower electronic states, 4 runs (118 atoms): 344 to 696 s each on 32 vCPUs (AMD EPYC, Intel Xeon).", "r²SCAN+rVV10 held relaxation, with the learned potential PET-MAD choosing the steps, 2 runs (118 atoms): 302 to 1,281 s each on 32 vCPUs (AMD EPYC, Intel Xeon).", "rev-vdW-DF2 single point, with a search for lower electronic states, 7 runs (98 to 118 atoms): 366 to 611 s each on 16 vCPUs (AMD EPYC).", "optB88-vdW single point, with a search for lower electronic states, 7 runs (98 to 118 atoms): 295 to 1,785 s each on 16 vCPUs (AMD EPYC, Intel Xeon).", "rev-vdW-DF2 single point of a molecule in the DFT code, with a search for lower electronic states (6 atoms): 35 s on 8 vCPUs (AMD EPYC).", "optB88-vdW single point of a molecule in the DFT code, with a search for lower electronic states (6 atoms): 52 s on 8 vCPUs (AMD EPYC).", "rev-vdW-DF2 single point, with a search for lower electronic states, 3 runs (118 atoms): 270 to 581 s each on 32 vCPUs (AMD EPYC, Intel Xeon).", "optB88-vdW single point, with a search for lower electronic states, 3 runs (118 atoms): 208 to 1,090 s each on 32 vCPUs (AMD EPYC, Intel Xeon).", "r²SCAN+rVV10 search for a saddle in the DFT code, with the learned potential PET-MAD choosing the steps (104 atoms): 800 s on 16 vCPUs (AMD EPYC)."]}